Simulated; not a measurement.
{"formula": "CaPt2O4", "space_group": "P4_2/mmc", "property": "surface energy and work function", "of": {"face": "(2 1 0)", "terminations": ["Ca, with 2 O (out of PtO4) at 0.70 Å, CaPt (out of CaPt2) at 1.30 Å, PtO2 (out of PtO4) at 1.93 Å and Ca at 2.55 Å beneath it as cut", "2 O (out of PtO4), with Pt (out of CaPt2) at 0.63 Å, PtO2 (out of PtO4) at 1.24 Å and PtO4 at 2.51 Å beneath it as cut"]}, "method": {"name": "r²SCAN on a slab", "program": "dft", "known_error": "In our r²SCAN tests on four faces of Fe and Ni, work functions were 0.25 to 1.0 eV too low, and Fe's mean surface energy matched measurement; other magnets' are untested."}, "notes": ["The slab was started in the crystal's magnetic order, and no other was tried at the face.", "The surface stress is rough: in our test on one face of a metal, it went from 0.8 to 1.9 N/m with the mesh and the thickness.", "The cut isn't flat, but goes round some atoms.", "The cut breaks 16.6 Ca–O (2.47 Å) bonds per nm², for the two new faces together.", "The slab's two sides differ, so its energy and stress are their means, and any pair of numbers is in the order of the terminations.", "The slab is bare and stoichiometric. A learned potential (PET-OMat) chose its cut and starting positions, from which r²SCAN relaxed it, with its middle held. A reconstruction may have been missed, and no other thickness was tried.", "The values leave out spin–orbit coupling.", "The remaining notes are on the crystal's structure and ground state.", "Without a U, r²SCAN can turn an insulating oxide or halide with moments into a metal.", "r²SCAN can give a metal moments that are too large, or that the real one lacks, and can choose the wrong order."], "caution": "The crystal's structure or ground state is in some doubt; see the notes after the results.", "values": {"mean_surface_energy_J_per_m2": 0.99, "work_function_eV": [2.37, 6.65], "mean_tensile_surface_stress_averaged_over_directions_N_per_m": 0.1, "outer_atoms_move_out_from_slab_middle_A": [{"Ca": -0.3}, {"O": -0.02}]}, "structure": {"cell": {"a": 5.708, "c": 5.669}, "sites": [["Ca", "2c", 0, 0.5, 0], ["Pt", "4j", 0.2414, 0, 0], ["O", "8n", 0.2426, 0.2426, 0.25]], "relaxed_in": "r²SCAN", "starting_structure": "a calculated one from the Materials Project", "slab": {"atoms": 56, "thickness_A": 10.2, "surface_cell": {"a": 5.67, "b": 12.76, "gamma": 90.0}}}, "ground_state": {"method": "r²SCAN", "program": "dft", "energy_above_hull_meV_per_atom": 119, "magnetic_order": "ferromagnetic", "kind_of_order_is_decided_in_this_method": false}, "notes_on_the_results": {"notes": ["The remaining notes are on the crystal's structure and ground state.", "The magnetic order is undecided, since the lowest states are too close to rank with confidence.", "The moments vanish in a run with spin–orbit coupling, so the magnetic order that is given may exist only without it."]}, "run_times": {"this_property": ["The learned potential PET-OMat, first guess at the structure, which DFT may not use (14 atoms): 14 s on 4 vCPUs (AMD EPYC).", "The learned potential PET-OMat, screening and relaxations of candidate slabs, 3 runs (at most 96 atoms): from 82 s (1 face) to 6.9 min (12 faces) on 16 vCPUs, summing to 10 min.", "r²SCAN relaxation in a fixed cell, 4 runs (spin-polarised, cell with vacuum): from 88 s (56 atoms, 25 k-points, 5 steps) to 6.1 min (28 atoms, 49 k-points, 5 steps) on 16 vCPUs (AMD EPYC), summing to 14 min.", "r²SCAN single point, 12 runs (spin-polarised): from 48 s (14 atoms, 1,200 k-points) to 7.4 min (56 atoms, 50 k-points, cell with vacuum) on 16 vCPUs, summing to 25 min.", "Together these used 13 vCPU-hours.", "These runs were for 4 cuts of its faces together."]}}